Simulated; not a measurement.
{"material": "amorphous Tm₀.₉Ta₀.₁O₁.₆ on GaN", "family": "amorphous insulators on GaN and silicon carbide", "design": {"channel": "GaN", "host": "Tm", "guest": "Ta", "share": 0.1, "nitrogen": 0}, "what": "one cell of amorphous Tm₀.₉Ta₀.₁O₁.₆", "formula": "Ta4Tm34O61", "method": "Quenched from the melt with the learned potential PET-MAD, which also gave the vibrations, and relaxed with its cell in r²SCAN (our DFT code). The gap with vibrations is from one snapshot, so its difference from the gap at rest is noisy. A gap is at Γ. It passes over one filled level for every 20 anions, and up to as many empty ones that are spread over fewer than ten atoms. The optical permittivity is from r²SCAN in VASP.", "check_against_measurements": {"summary": "Barriers for holes were compared with 18 photoemission values from three groups, mostly of simple oxides on GaN. A change of insulator within one group's values was 0.63 eV off, against 1.03 eV for predicting no change, but among the metal oxides alone it was hardly better than predicting no change. Barriers for electrons failed the same check (1.6 eV off, no better than no change), and oxynitrides, the interface's own dipole and the other properties are unchecked.", "properties": {"barrier for holes": {"bar": "missed, with an error in a change of 0.63 eV, where 0.5 was allowed and predicting no change gives 1.03", "least_change_taken_as_resolved": "0.65 eV"}}, "failed": {"barrier for electrons": "an error in a change of 1.63 eV, against a bar of 0.50 and 1.60 for predicting no change"}}, "known_limit": "Against 12 measured cases on GaN and SiC, ten of this method's conduction edges were within about 0.8 eV, as often high as low. MgO's was about 3 eV too low, and that of an oxide of Al and Ti 1.5 eV too high. So a change in the barrier for electrons between insulators was no better than predicting none. Where our DFT code holds a lanthanide's 4f shell in the core, it uses pslibrary's PAW files with an added f projector. That projector was set by agreement with VASP, so a repeat in VASP isn't wholly independent.", "caveats": ["The learned potential treated Tm as Lu. DFT has Tm with its 4f shell in the core, so the edges leave out any 4f levels.", "By our own rule, a cell is partly crystallised if its cations' strongest Bragg peak is over half a perfect crystal's. Glassy ones have 0.15 to 0.4 of it, and some lie between.", "The hybrid's gaps of these glasses can miss those of real films by about 2 eV either way. Silica's is 9.9 eV against a measured 8.9 (Afanas'ev and Stesmans, 2000), and MgO's barriers on GaN are 2.3 eV for holes and 0.1 for electrons, against a measured 1.2 and 2.8 (Supardan and colleagues, 2019)."], "quench_ps": 14.7, "partly_crystallised": false, "density_g_cm3": 9.142, "optical_permittivity_zz": 3.819, "gap_ev": {"r2scan": 4.476, "hse06": 5.487, "dielectric_dependent_pbe0": 6.347, "dielectric_dependent_pbe0_with_vibrations": 6.005}, "cations": {"Ta": {"anions_around": 5.5, "median_bond_angstrom": 1.953}, "Tm": {"anions_around": 6.529, "median_bond_angstrom": 2.258}}, "largest_force_left_ev_angstrom": 0.019, "structure_from_learned_potential": {"lattice_angstrom": [[11.033, 0.0, 0.0], [0.0, 11.033, 0.0], [0.0, 0.0, 11.033]], "sites_fractional": [["O", 0.8287, 0.6569, 0.9678], ["Tm", 0.9633, 0.3917, 0.3352], ["Tm", 0.2593, 0.7358, 0.6845], ["Tm", 0.9551, 0.4979, 0.0398], ["O", 0.9231, 0.8747, 0.9239], ["O", 0.0769, 0.6711, 0.0145], ["O", 0.2563, 0.1001, 0.7965], ["Tm", 0.0227, 0.9031, 0.4795], ["Tm", 0.1776, 0.4402, 0.7938], ["Tm", 0.279, 0.7253, 0.9767], ["O", 0.7988, 0.3846, 0.695], ["O", 0.0376, 0.043, 0.3438], ["Tm", 0.4007, 0.1921, 0.7041], ["Tm", 0.5262, 0.8446, 0.7803], ["O", 0.77, 0.1365, 0.9372], ["O", 0.3041, 0.5907, 0.831], ["O", 0.6916, 0.898, 0.6793], ["O", 0.5893, 0.6602, 0.8365], ["Tm", 0.4987, 0.6467, 0.4546], ["O", 0.9472, 0.8166, 0.2369], ["Tm", 0.6438, 0.8966, 0.3309], ["Ta", 0.2075, 0.3451, 0.0848], ["O", 0.0732, 0.366, 0.9551], ["O", 0.8394, 0.5005, 0.4508], ["O", 0.1545, 0.1774, 0.0832], ["Tm", 0.6071, 0.0735, 0.024], ["O", 0.1076, 0.796, 0.7945], ["Tm", 0.937, 0.2312, 0.6402], ["O", 0.8859, 0.2695, 0.1869], ["Tm", 0.951, 0.1977, 0.0015], ["O", 0.0812, 0.5326, 0.4062], ["O", 0.3422, 0.5486, 0.3967], ["Tm", 0.9714, 0.55, 0.5925], ["O", 0.6333, 0.3171, 0.3319], ["O", 0.2093, 0.7763, 0.2372], ["O", 0.2009, 0.8881, 0.5641], ["O", 0.5783, 0.2449, 0.6254], ["Tm", 0.6764, 0.2591, 0.8073], ["O", 0.9289, 0.9046, 0.6519], ["O", 0.6616, 0.8965, 0.9464], ["O", 0.2923, 0.5191, 0.0837], ["Tm", 0.226, 0.4387, 0.5115], ["Tm", 0.8574, 0.1122, 0.2948], ["O", 0.7111, 0.0192, 0.195], ["O", 0.1459, 0.2927, 0.3825], ["O", 0.067, 0.3735, 0.6332], ["Ta", 0.1732, 0.1356, 0.4275], ["O", 0.8686, 0.2434, 0.452], ["O", 0.3463, 0.8372, 0.8321], ["Ta", 0.7963, 0.7984, 0.5847], ["O", 0.3479, 0.3059, 0.1828], ["O", 0.3317, 0.383, 0.6757], ["Tm", 0.0969, 0.9379, 0.1833], ["O", 0.8098, 0.3916, 0.966], ["O", 0.8606, 0.5166, 0.2074], ["O", 0.479, 0.0007, 0.6467], ["O", 0.1656, 0.5808, 0.6301], ["O", 0.5786, 0.2607, 0.0947], ["O", 0.0736, 0.0961, 0.5672], ["Tm", 0.2115, 0.5883, 0.2605], ["O", 0.2346, 0.927, 0.0457], ["O", 0.9359, 0.7327, 0.4884], ["O", 0.691, 0.7373, 0.4559], ["O", 0.4405, 0.7582, 0.0751], ["O", 0.9859, 0.1149, 0.8157], ["Tm", 0.8193, 0.9939, 0.8116], ["Tm", 0.3816, 0.9536, 0.4895], ["Tm", 0.8249, 0.8833, 0.095], ["Tm", 0.4688, 0.5297, 0.7297], ["O", 0.5964, 0.5217, 0.1027], ["Tm", 0.31, 0.0973, 0.9796], ["Tm", 0.7171, 0.3811, 0.1612], ["O", 0.0922, 0.439, 0.18], ["Tm", 0.6958, 0.3756, 0.5113], ["O", 0.5733, 0.5124, 0.567], ["Tm", 0.4644, 0.4086, 0.0245], ["O", 0.3045, 0.3191, 0.9371], ["Tm", 0.6155, 0.6975, 0.035], ["O", 0.3138, 0.1502, 0.5219], ["O", 0.569, 0.4175, 0.8501], ["Tm", 0.752, 0.5304, 0.827], ["O", 0.539, 0.0538, 0.3987], ["O", 0.9854, 0.556, 0.8111], ["O", 0.9431, 0.0366, 0.1163], ["O", 0.4625, 0.8225, 0.3629], ["O", 0.2675, 0.0241, 0.3256], ["O", 0.4429, 0.7257, 0.6197], ["Tm", 0.4919, 0.2, 0.2638], ["O", 0.8195, 0.6701, 0.6927], ["O", 0.7923, 0.9589, 0.4496], ["O", 0.5061, 0.1425, 0.8705], ["Tm", 0.6427, 0.0702, 0.5675], ["Tm", 0.116, 0.9935, 0.7398], ["Ta", 0.9838, 0.7171, 0.8835], ["O", 0.7056, 0.7622, 0.201], ["Tm", 0.8423, 0.6694, 0.3198], ["O", 0.7756, 0.1335, 0.6887], ["O", 0.4451, 0.0513, 0.1293], ["Tm", 0.3681, 0.884, 0.1978]]}, "structure_after_r2scan": {"lattice_angstrom": [[11.196, 0.014, -0.019], [0.014, 11.042, 0.134], [-0.019, 0.134, 10.938]], "sites_fractional": [["O", 0.8302, 0.6572, 0.9648], ["Tm", 0.9617, 0.3903, 0.3372], ["Tm", 0.2579, 0.7338, 0.6823], ["Tm", 0.9539, 0.4958, 0.0402], ["O", 0.9312, 0.8766, 0.9282], ["O", 0.0771, 0.6643, 0.0202], ["O", 0.2589, 0.1045, 0.7977], ["Tm", 0.0239, 0.9011, 0.4853], ["Tm", 0.1784, 0.4407, 0.7951], ["Tm", 0.2767, 0.7286, 0.9743], ["O", 0.7989, 0.385, 0.6947], ["O", 0.037, 0.044, 0.3474], ["Tm", 0.4025, 0.1931, 0.7001], ["Tm", 0.5255, 0.8453, 0.7789], ["O", 0.7713, 0.1342, 0.9371], ["O", 0.306, 0.5894, 0.8313], ["O", 0.6916, 0.8975, 0.6781], ["O", 0.5877, 0.661, 0.8362], ["Tm", 0.4941, 0.6468, 0.4492], ["O", 0.9511, 0.819, 0.2393], ["Tm", 0.6433, 0.8967, 0.3297], ["Ta", 0.2053, 0.3454, 0.0879], ["O", 0.0727, 0.3655, 0.9568], ["O", 0.84, 0.5001, 0.4515], ["O", 0.1543, 0.1767, 0.0891], ["Tm", 0.6089, 0.0723, 0.0239], ["O", 0.1162, 0.7929, 0.8042], ["Tm", 0.9387, 0.2286, 0.6414], ["O", 0.8867, 0.2713, 0.1861], ["Tm", 0.9493, 0.1991, 1.0], ["O", 0.077, 0.5337, 0.4047], ["O", 0.3354, 0.5527, 0.3959], ["Tm", 0.9678, 0.5495, 0.5964], ["O", 0.6371, 0.3131, 0.3326], ["O", 0.2104, 0.7763, 0.2234], ["O", 0.2009, 0.8894, 0.5655], ["O", 0.5802, 0.2456, 0.6247], ["Tm", 0.6778, 0.26, 0.8068], ["O", 0.928, 0.8984, 0.6569], ["O", 0.6642, 0.897, 0.9436], ["O", 0.2909, 0.5148, 0.0884], ["Tm", 0.2212, 0.4386, 0.5114], ["Tm", 0.8585, 0.1118, 0.2967], ["O", 0.7138, 0.0209, 0.1943], ["O", 0.1448, 0.2916, 0.3861], ["O", 0.0653, 0.3733, 0.6364], ["Ta", 0.173, 0.1326, 0.4293], ["O", 0.8699, 0.2421, 0.4525], ["O", 0.3468, 0.8363, 0.826], ["Ta", 0.7936, 0.7978, 0.5824], ["O", 0.3491, 0.2975, 0.1791], ["O", 0.3312, 0.3854, 0.6745], ["Tm", 0.1013, 0.9468, 0.1818], ["O", 0.8098, 0.3897, 0.9654], ["O", 0.8582, 0.516, 0.2074], ["O", 0.4816, 0.0025, 0.6465], ["O", 0.1625, 0.5805, 0.6302], ["O", 0.5794, 0.261, 0.0939], ["O", 0.0765, 0.0945, 0.5723], ["Tm", 0.2033, 0.5899, 0.2568], ["O", 0.2372, 0.9347, 0.0396], ["O", 0.9337, 0.7328, 0.4902], ["O", 0.6903, 0.7361, 0.4532], ["O", 0.4409, 0.759, 0.0705], ["O", 0.9864, 0.1136, 0.8161], ["Tm", 0.8192, 0.9894, 0.8111], ["Tm", 0.3826, 0.9515, 0.4909], ["Tm", 0.8302, 0.8857, 0.0974], ["Tm", 0.468, 0.5304, 0.7284], ["O", 0.5949, 0.5205, 0.099], ["Tm", 0.3139, 0.1078, 0.9823], ["Tm", 0.7174, 0.3801, 0.1585], ["O", 0.0901, 0.4366, 0.1815], ["Tm", 0.696, 0.3789, 0.5123], ["O", 0.5705, 0.5125, 0.564], ["Tm", 0.4618, 0.4078, 0.0242], ["O", 0.3003, 0.3234, 0.9369], ["Tm", 0.6159, 0.7001, 0.035], ["O", 0.3159, 0.1473, 0.5195], ["O", 0.5694, 0.4179, 0.8488], ["Tm", 0.7482, 0.5315, 0.8282], ["O", 0.5382, 0.0513, 0.3992], ["O", 0.9862, 0.561, 0.8108], ["O", 0.9435, 0.0404, 0.1191], ["O", 0.4623, 0.8246, 0.36], ["O", 0.2632, 0.0191, 0.3256], ["O", 0.4396, 0.7285, 0.6139], ["Tm", 0.4946, 0.1979, 0.2642], ["O", 0.8101, 0.6627, 0.6853], ["O", 0.7886, 0.9589, 0.4497], ["O", 0.5045, 0.1466, 0.8716], ["Tm", 0.6443, 0.0715, 0.5664], ["Tm", 0.121, 0.9935, 0.7506], ["Ta", 0.9868, 0.7175, 0.8882], ["O", 0.7087, 0.7629, 0.1996], ["Tm", 0.8447, 0.6686, 0.3206], ["O", 0.7763, 0.1334, 0.6888], ["O", 0.4487, 0.0504, 0.1305], ["Tm", 0.3678, 0.8828, 0.1942]]}, "run_times": ["r²SCAN and HSE06 on the channel's crystal in our DFT code (4 atoms): 11 s on 16 vCPUs (Intel Xeon).", "melt, quench and vibrations of the glass with PET-MAD, 6 runs (99 atoms): 2,076 to 2,192 s each on 4 vCPUs (AMD EPYC).", "r²SCAN relaxation of the glass in our DFT code, 6 runs (99 atoms): 139 to 626 s each on 16 vCPUs (Intel Xeon).", "levels of the glass in our DFT code, once with HSE06 and twice with dielectric-dependent PBE0, 6 runs (99 atoms): 319 to 425 s each on 16 vCPUs (Intel Xeon).", "melt and quench of the insulator on the channel with PET-MAD, 10 runs (281 atoms): 775 to 2,144 s each on 16 vCPUs (AMD EPYC, Intel Xeon).", "r²SCAN relaxation of the stack in our DFT code, 10 runs (371 atoms): 350 to 1,173 s each on 16 vCPUs (AMD EPYC, Intel Xeon)."]}